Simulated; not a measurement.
{"material": "ErZn₁₂ on 4H-SiC(000-1)", "family": "contacts to silicon carbide", "design": {"semiconductor": "4H-SiC", "face": "(000-1)", "contact": "ErZn12"}, "name": "ErZn₁₂ on 4H-SiC(000-1)", "semiconductor": "4H-SiC", "semiconductor_face": "(000-1)", "contact": "ErZn12", "contact_structure": "relaxed from COD 1524775", "contact_space_group": "I4/mmm", "spin": "none, so any magnetic order is left out", "terminating_element": null, "segregated_element": null, "method": "Periodic cells of alternating semiconductor and contact, each with two interfaces and its own orientation of the contact, which takes the strain. The learned potential PET-MAD chose each cell's endings and arrangement. Our DFT code then relaxed all but the semiconductor's middle in r²SCAN (PAW, 480 eV). A barrier joins r²SCAN's Fermi level to the bulk's HSE06 band edges through the electrostatic potential in that middle, with spin–orbit coupling in the valence edge. It is the named face's, and the interface energy is the mean of that face's and the opposite one's. The interface energy is against the bulk semiconductor and the strained contact, whose strain energy is the learned potential's, at the chemical potentials given, which are in the middle of any range that is left free, and against the pure element for any added atoms. That with no reservoir has each cell at the potentials that favour it least, of those that the two crystals allow. A relaxation has settled once its forces are under 0.12 eV/Å and the next step promises under 0.03 eV, or once they are under 0.35 eV/Å and two steps have gained under 0.03 eV.", "check_against_measurements": {"summary": "This method failed its comparison with measurements on such contacts. Against 8 published barriers of cleanly laid or reacted contacts on bare 6H-SiC, it was 0.39 eV off (root mean square), and 0.18 eV too high on average. Seven more, on oxygen-covered 3C-SiC, were 0.71 eV too low. Over all 15, the difference between two contacts was 0.51 eV off, which is worse than the 0.41 eV of predicting none, and had the right sign in only 12 of 23 pairs that differ by 0.2 eV or more. Most compounds, and interface energies, are unchecked. The calculated gaps are 0.11 to 0.14 eV under the measured ones in Hara's thesis (Kyoto University). So these values are this method's, and aren't known to be a real contact's.", "properties": {}}, "known_limit": "Where our DFT code holds a lanthanide's 4f shell in the core, it uses pslibrary's PAW files with an added f projector. That projector was set by agreement with VASP, so a repeat in VASP isn't wholly independent.", "notes": ["on this polar face the barrier is rough, as the potential's slope in the semiconductor's middle is followed in a straight line to the face", "the 4f electrons of Er are held in the core, as for a trivalent atom", "every interface is clean and at 0 K; the search lets the outer 3 to 4 Å of each crystal mix, which for a reactive metal can take up most or all of the contact, as that may be only 11 Å thick", "the search is short and can miss the lowest arrangement, and the barriers have no image lowering or band bending", "the k-mesh is shifted to leave out the zone's centre, so states at a band's very edge aren't sampled; a negative barrier means that the Fermi level lies in the band, and its size is rough", "VASP supplied the band edges' small steps from the k-mesh to the true extrema, and the spin–orbit shift", "the learned potential was given Y in place of Er", "the search could add or remove outer atoms, so the element that meets the contact needn't be the one that usually ends this face"], "caution": "Some of these results are doubtful; see the notes after them.", "electron_barrier_eV": 2.75, "hole_barrier_eV": 0.38, "hse06_band_gap_eV": 3.14, "interface_energy_J_per_m2": 1.89, "interface_energy_with_no_reservoir_J_per_m2": 2.06, "values_are": "means over the cells", "cells_without_a_result": 0, "barrier_standard_error_eV": 0.21, "barrier_standard_error_is": "from these cells' scatter", "chemical_potentials_against_the_elements_eV": {"Si": -0.36, "C": -0.36, "Er": -1.35, "Zn": -0.11}, "cells": [{"contact_face": "(110)", "contact_strains_percent": [4.0, -0.2], "area_angstrom2": 65.5, "formula": "C72Er6Si72Zn55", "electron_barrier_eV": 2.54, "hole_barrier_eV": 0.59, "interface_energy_J_per_m2": 1.89, "rough_electron_barrier_at_the_opposite_face_eV": 1.3, "k_mesh": [6, 2, 1], "largest_force_eV_per_angstrom": 0.1, "relaxation_settled": true, "thickest_mixed_layer_angstrom": 0.0, "contact_atoms": 61, "contact_atoms_over_3.6_angstrom_from_the_semiconductors": 46, "structure_from_the_learned_potential": {"lattice_angstrom": [[4.614, 2.664, 0.0], [-6.152, 10.655, 0.0], [3.347, -2.318, 37.787]], "species": ["Zn", "Zn", "Zn", "Zn", "Er", "Er", "Zn", "Zn", "Zn", "Zn", "Zn", "Zn", "Zn", "Si", "Si", "Si", "Si", "Si", "Si", "Si", "Si", "C", "C", "C", "C", "C", "C", "C", "C", "Si", "Si", "Si", "Si", "Si", "Si", "Si", "Si", "C", "C", "C", "C", "C", "C", "C", "C", "Si", "Si", "Si", "Si", "Si", "Si", "Si", "Si", "C", "C", "C", "C", "C", "C", "C", "C", "Si", "Si", "Si", "Si", "Si", "Si", "Si", "Si", "C", "C", "C", "C", "C", "C", "C", "C", "Si", "Si", "Si", "Si", "Si", "Si", "Si", "Si", "C", "C", "C", "C", "C", "C", "C", "C", "Si", "Si", "Si", "Si", "Si", "Si", "Si", "Si", "C", "C", "C", "C", "C", "C", "C", "C", "Si", "Si", "Si", "Si", "Si", "Si", "Si", "Si", "C", "C", "C", "C", "C", "C", "C", "C", "Si", "Si", "Si", "Si", "Si", "Si", "Si", "Si", "C", "C", "C", "C", "C", "C", "C", "C", "Si", "Si", "Si", "Si", "Si", "Si", "Si", "Si", "C", "C", "C", "C", "C", "C", "C", "C", "Er", "Er", "Zn", "Zn", "Zn", "Zn", "Zn", "Zn", "Zn", "Zn", "Zn", "Zn", "Zn", "Zn", "Zn", "Zn", "Zn", "Zn", "Zn", "Zn", "Zn", "Zn", "Zn", "Zn", "Zn", "Zn", "Er", "Er", "Zn", "Zn", "Zn", "Zn", "Zn", "Zn", "Zn", "Zn", "Zn", "Zn", "Zn", "Zn", "Zn", "Zn", "Zn", "Zn", "Zn", "Zn", "Zn", "Zn"], "cartesian_positions_angstrom": [[-1.079, 4.616, -14.732], [2.968, 3.252, -14.72], [-1.686, 11.326, -14.679], [-2.456, 6.985, -14.474], [0.499, 7.21, -13.245], [-4.758, 11.317, -13.103], [-4.346, 7.878, -13.056], [-1.452, 2.714, -13.076], [0.861, 3.988, -13.099], [-1.984, 8.976, -12.883], [-1.503, 5.276, -12.401], [-1.846, 11.546, -12.264], [3.092, 3.06, -12.285], [-1.515, 8.01, -10.45], [-4.59, 7.981, -10.434], [-1.542, 2.676, -10.453], [-3.031, 5.329, -10.409], [-0.012, 5.365, -10.405], [1.522, 2.679, -10.394], [-3.07, 10.633, -10.366], [-1.55, 13.3, -10.32], [-4.618, 11.544, -9.796], [0.021, 8.882, -9.798], [-3.069, 8.874, -9.781], [-0.01, 3.566, -9.798], [1.546, 6.211, -9.787], [3.065, 3.565, -9.744], [-1.525, 11.525, -9.724], [-1.536, 6.255, -9.727], [0.008, 8.881, -7.889], [-3.071, 8.873, -7.876], [1.537, 6.218, -7.884], [-0.008, 3.562, -7.884], [-4.616, 11.547, -7.864], [-1.536, 6.232, -7.857], [3.067, 3.56, -7.852], [-1.532, 11.535, -7.841], [-0.002, 1.783, -7.262], [-4.608, 9.772, -7.257], [-1.534, 9.759, -7.256], [-1.542, 4.444, -7.264], [-3.078, 12.432, -7.255], [0.008, 7.112, -7.256], [-3.081, 7.108, -7.251], [1.529, 4.444, -7.257], [-3.076, 12.432, -5.348], [0.0, 1.781, -5.353], [-1.535, 9.762, -5.353], [-4.61, 9.769, -5.35], [0.003, 7.107, -5.355], [-3.077, 7.105, -5.352], [1.534, 4.444, -5.353], [-1.539, 4.441, -5.358], [-1.536, 11.542, -4.728], [1.537, 0.89, -4.726], [0.001, 8.88, -4.722], [-3.075, 8.88, -4.724], [1.538, 6.217, -4.725], [-1.537, 6.217, -4.728], [3.075, 3.554, -4.728], [-0.002, 3.554, -4.726], [-1.538, 11.543, -2.832], [1.538, 0.888, -2.832], [0.0, 8.879, -2.832], [-3.076, 8.879, -2.832], [1.538, 6.215, -2.832], [-1.538, 6.215, -2.832], [3.076, 3.552, -2.832], [0.0, 3.552, -2.832], [0.0, 10.655, -2.209], [-3.076, 10.655, -2.209], [-3.076, 5.327, -2.209], [-1.538, 7.991, -2.209], [-1.538, 2.664, -2.209], [0.0, 5.327, -2.209], [0.0, 0.0, -2.209], [1.538, 2.664, -2.209], [0.0, 10.655, -0.315], [-3.076, 10.655, -0.315], [-3.076, 5.327, -0.315], [-1.538, 7.991, -0.315], [-1.538, 2.664, -0.315], [0.0, 5.327, -0.315], [0.0, 0.0, -0.315], [1.538, 2.664, -0.315], [-1.538, 11.543, 0.315], [1.538, 0.888, 0.315], [0.0, 8.879, 0.315], [-3.076, 8.879, 0.315], [1.538, 6.215, 0.315], [-1.538, 6.215, 0.315], [3.076, 3.552, 0.315], [0.0, 3.552, 0.315], [-1.538, 11.543, 2.203], [1.538, 0.888, 2.203], [0.0, 8.879, 2.203], [-3.076, 8.879, 2.203], [1.538, 6.215, 2.203], [-1.538, 6.215, 2.203], [3.076, 3.552, 2.203], [0.0, 3.552, 2.203], [-3.076, 12.431, 2.826], [0.0, 1.776, 2.826], [-1.538, 9.767, 2.826], [-4.614, 9.767, 2.826], [0.0, 7.103, 2.826], [-3.076, 7.103, 2.826], [1.538, 4.44, 2.826], [-1.538, 4.44, 2.826], [-3.076, 12.427, 4.733], [0.0, 1.773, 4.733], [-1.54, 9.768, 4.733], [-4.617, 9.768, 4.733], [-0.0, 7.107, 4.725], [-3.076, 7.105, 4.728], [1.54, 4.437, 4.728], [-1.535, 4.437, 4.725], [-1.538, 11.541, 5.363], [1.536, 0.887, 5.363], [0.0, 8.884, 5.352], [-3.081, 8.88, 5.356], [1.536, 6.217, 5.341], [-1.537, 6.212, 5.342], [3.075, 3.545, 5.357], [0.005, 3.548, 5.352], [-1.535, 6.197, 7.238], [1.526, 6.223, 7.237], [0.005, 8.889, 7.257], [0.014, 3.548, 7.258], [3.072, 3.536, 7.264], [-3.088, 8.88, 7.263], [-1.535, 11.54, 7.273], [1.539, 0.888, 7.273], [3.067, 5.33, 7.813], [-1.538, 7.979, 7.812], [-3.076, 5.33, 7.855], [0.005, 5.321, 7.855], [-6.148, 10.651, 7.878], [-3.075, 10.656, 7.878], [-4.618, 7.994, 7.895], [1.54, 2.654, 7.895], [3.053, 5.351, 9.696], [-1.526, 7.955, 9.696], [-3.077, 10.636, 9.804], [4.6, 2.668, 9.804], [0.007, 5.291, 9.795], [1.513, 8.01, 9.794], [-4.577, 7.994, 9.865], [1.561, 2.689, 9.865], [-1.528, 6.2, 10.347], [1.532, 6.227, 10.349], [-0.026, 8.864, 10.373], [-3.023, 8.867, 10.381], [3.094, 3.597, 10.38], [-0.023, 3.531, 10.374], [-4.625, 11.535, 10.426], [-1.547, 11.531, 10.427], [-1.49, 9.063, 12.256], [-0.589, 2.165, 12.258], [-1.222, 5.751, 12.31], [1.29, 6.724, 12.311], [-1.847, 12.102, 12.385], [-4.284, 10.994, 12.388], [-4.401, 8.777, 13.73], [2.327, 2.448, 13.731], [0.825, 4.716, 13.726], [-3.19, 6.345, 13.73], [-1.744, 4.171, 14.432], [-0.337, 7.054, 14.431], [-2.705, 10.75, 14.518], [0.266, 0.262, 14.518], [-0.35, 9.621, 15.425], [2.716, 4.303, 15.417], [0.463, 2.869, 15.418], [-2.596, 8.194, 15.416], [-2.733, 5.634, 16.29], [2.761, 1.724, 16.318], [-4.795, 9.52, 16.319], [0.424, 5.471, 16.288], [-0.053, 1.093, 17.145], [-0.795, 7.762, 17.146], [-1.37, 3.428, 17.13], [-2.145, 10.053, 17.157], [1.588, 3.596, 18.461], [-3.764, 7.574, 18.478], [1.204, 6.895, 18.469], [-4.154, 10.927, 18.476], [-1.839, 12.238, 18.471], [-1.113, 5.591, 18.482], [-0.054, 1.105, 19.779], [-0.782, 7.747, 19.83], [-1.392, 3.399, 19.774], [-2.109, 10.066, 19.803], [0.485, 5.482, 20.678], [-4.879, 9.486, 20.606], [2.697, 1.68, 20.61], [-2.698, 5.641, 20.649], [0.399, 2.939, 21.478], [-0.296, 9.577, 21.583], [2.725, 4.273, 21.525], [-2.586, 8.263, 21.517], [-0.256, 7.056, 22.564], [0.331, 0.373, 22.414], [-2.502, 10.815, 22.464], [-1.821, 4.112, 22.509]]}, "structure_relaxed_in_r2scan": {"lattice_angstrom": [[4.614, 2.664, 0.0], [-6.152, 10.655, 0.0], [3.313, -2.234, 37.809]], "species": ["Zn", "Zn", "Zn", "Zn", "Er", "Er", "Zn", "Zn", "Zn", "Zn", "Zn", "Zn", "Zn", "Si", "Si", "Si", "Si", "Si", "Si", "Si", "Si", "C", "C", "C", "C", "C", "C", "C", "C", "Si", "Si", "Si", "Si", "Si", "Si", "Si", "Si", "C", "C", "C", "C", "C", "C", "C", "C", "Si", "Si", "Si", "Si", "Si", "Si", "Si", "Si", "C", "C", "C", "C", "C", "C", "C", "C", "Si", "Si", "Si", "Si", "Si", "Si", "Si", "Si", "C", "C", "C", "C", "C", "C", "C", "C", "Si", "Si", "Si", "Si", "Si", "Si", "Si", "Si", "C", "C", "C", "C", "C", "C", "C", "C", "Si", "Si", "Si", "Si", "Si", "Si", "Si", "Si", "C", "C", "C", "C", "C", "C", "C", "C", "Si", "Si", "Si", "Si", "Si", "Si", "Si", "Si", "C", "C", "C", "C", "C", "C", "C", "C", "Si", "Si", "Si", "Si", "Si", "Si", "Si", "Si", "C", "C", "C", "C", "C", "C", "C", "C", "Si", "Si", "Si", "Si", "Si", "Si", "Si", "Si", "C", "C", "C", "C", "C", "C", "C", "C", "Er", "Er", "Zn", "Zn", "Zn", "Zn", "Zn", "Zn", "Zn", "Zn", "Zn", "Zn", "Zn", "Zn", "Zn", "Zn", "Zn", "Zn", "Zn", "Zn", "Zn", "Zn", "Zn", "Zn", "Zn", "Zn", "Er", "Er", "Zn", "Zn", "Zn", "Zn", "Zn", "Zn", "Zn", "Zn", "Zn", "Zn", "Zn", "Zn", "Zn", "Zn", "Zn", "Zn", "Zn", "Zn", "Zn", "Zn"], "cartesian_positions_angstrom": [[-1.05, 4.527, -14.731], [3.008, 3.152, -14.748], [-1.654, 11.271, -14.708], [-2.429, 6.894, -14.483], [0.584, 7.097, -13.25], [-4.778, 11.206, -13.152], [-4.341, 7.812, -13.038], [-1.428, 2.644, -13.021], [0.935, 3.832, -13.23], [-1.895, 8.764, -12.892], [-1.477, 5.279, -12.411], [-1.905, 11.358, -12.318], [3.132, 2.92, -12.334], [-1.514, 8.03, -10.462], [-4.596, 8.013, -10.44], [-1.552, 2.684, -10.448], [-3.046, 5.345, -10.435], [-0.03, 5.393, -10.417], [1.529, 2.683, -10.405], [-3.084, 10.666, -10.354], [-1.55, 13.322, -10.346], [-4.626, 11.565, -9.769], [0.016, 8.908, -9.796], [-3.072, 8.897, -9.779], [-0.01, 3.581, -9.82], [1.538, 6.227, -9.783], [3.063, 3.58, -9.74], [-1.528, 11.553, -9.718], [-1.55, 6.274, -9.731], [0.005, 8.894, -7.892], [-3.076, 8.886, -7.876], [1.532, 6.226, -7.886], [-0.009, 3.569, -7.896], [-4.621, 11.557, -7.855], [-1.546, 6.246, -7.863], [3.064, 3.569, -7.853], [-1.534, 11.548, -7.841], [-0.007, 1.794, -7.256], [-4.611, 9.782, -7.245], [-1.538, 9.77, -7.252], [-1.543, 4.454, -7.268], [-3.08, 12.442, -7.248], [0.002, 7.12, -7.256], [-3.085, 7.12, -7.243], [1.525, 4.452, -7.256], [-3.078, 12.437, -5.347], [-0.003, 1.787, -5.351], [-1.537, 9.767, -5.352], [-4.611, 9.773, -5.346], [0.001, 7.112, -5.357], [-3.08, 7.11, -5.35], [1.531, 4.447, -5.355], [-1.54, 4.445, -5.36], [-1.538, 11.546, -4.728], [1.535, 0.895, -4.726], [-0.001, 8.883, -4.723], [-3.076, 8.884, -4.723], [1.537, 6.22, -4.729], [-1.539, 6.22, -4.731], [3.073, 3.558, -4.729], [-0.003, 3.558, -4.727], [-1.538, 11.543, -2.832], [1.538, 0.888, -2.832], [0.0, 8.879, -2.832], [-3.076, 8.879, -2.832], [1.538, 6.215, -2.832], [-1.538, 6.215, -2.832], [3.076, 3.552, -2.832], [0.0, 3.552, -2.832], [0.0, 10.655, -2.209], [-3.076, 10.655, -2.209], [-3.076, 5.327, -2.209], [-1.538, 7.991, -2.209], [-1.538, 2.664, -2.209], [0.0, 5.327, -2.209], [0.0, 0.0, -2.209], [1.538, 2.664, -2.209], [0.0, 10.655, -0.315], [-3.076, 10.655, -0.315], [-3.076, 5.327, -0.315], [-1.538, 7.991, -0.315], [-1.538, 2.664, -0.315], [0.0, 5.327, -0.315], [0.0, 0.0, -0.315], [1.538, 2.664, -0.315], [-1.538, 11.543, 0.315], [1.538, 0.888, 0.315], [0.0, 8.879, 0.315], [-3.076, 8.879, 0.315], [1.538, 6.215, 0.315], [-1.538, 6.215, 0.315], [3.076, 3.552, 0.315], [0.0, 3.552, 0.315], [-1.538, 11.543, 2.203], [1.538, 0.888, 2.203], [0.0, 8.879, 2.203], [-3.076, 8.879, 2.203], [1.538, 6.215, 2.203], [-1.538, 6.215, 2.203], [3.076, 3.552, 2.203], [0.0, 3.552, 2.203], [-3.076, 12.431, 2.826], [0.0, 1.776, 2.826], [-1.538, 9.767, 2.826], [-4.614, 9.767, 2.826], [0.0, 7.103, 2.826], [-3.076, 7.103, 2.826], [1.538, 4.44, 2.826], [-1.538, 4.44, 2.826], [-3.077, 12.426, 4.731], [0.0, 1.771, 4.729], [-1.54, 9.767, 4.729], [-4.617, 9.766, 4.731], [0.0, 7.106, 4.722], [-3.076, 7.105, 4.725], [1.54, 4.436, 4.725], [-1.534, 4.436, 4.722], [-1.539, 11.539, 5.361], [1.536, 0.886, 5.361], [-0.0, 8.883, 5.349], [-3.08, 8.879, 5.356], [1.539, 6.215, 5.339], [-1.536, 6.213, 5.339], [3.075, 3.545, 5.356], [0.005, 3.547, 5.349], [-1.534, 6.201, 7.228], [1.53, 6.221, 7.228], [0.006, 8.888, 7.246], [0.013, 3.548, 7.246], [3.074, 3.536, 7.256], [-3.087, 8.881, 7.256], [-1.536, 11.537, 7.266], [1.536, 0.888, 7.266], [3.074, 5.326, 7.821], [-1.537, 7.985, 7.82], [-3.075, 5.331, 7.846], [0.006, 5.322, 7.847], [-6.149, 10.646, 7.878], [-3.079, 10.656, 7.878], [-4.616, 7.99, 7.896], [1.539, 2.658, 7.896], [3.042, 5.353, 9.696], [-1.529, 7.941, 9.696], [-3.086, 10.638, 9.79], [4.598, 2.657, 9.789], [0.004, 5.304, 9.762], [1.524, 7.999, 9.759], [-4.579, 7.985, 9.846], [1.554, 2.69, 9.846], [-1.532, 6.197, 10.33], [1.53, 6.222, 10.33], [-0.01, 8.846, 10.379], [-3.038, 8.867, 10.389], [3.089, 3.583, 10.392], [-0.028, 3.551, 10.378], [-4.639, 11.54, 10.424], [-1.549, 11.515, 10.423], [-1.486, 9.129, 12.168], [-0.531, 2.148, 12.172], [-1.21, 5.694, 12.261], [1.234, 6.779, 12.25], [-1.853, 12.146, 12.345], [-4.255, 10.977, 12.355], [-4.426, 8.834, 13.751], [2.348, 2.402, 13.751], [0.777, 4.762, 13.718], [-3.168, 6.314, 13.717], [-1.786, 4.13, 14.37], [-0.366, 7.068, 14.372], [-2.627, 10.778, 14.487], [0.297, 0.305, 14.486], [-0.339, 9.615, 15.39], [2.71, 4.304, 15.37], [0.466, 2.886, 15.386], [-2.604, 8.191, 15.372], [-2.739, 5.63, 16.279], [2.788, 1.748, 16.317], [-4.821, 9.508, 16.316], [0.475, 5.501, 16.281], [-0.052, 1.115, 17.128], [-0.812, 7.755, 17.116], [-1.379, 3.428, 17.097], [-2.136, 10.056, 17.127], [1.579, 3.595, 18.435], [-3.762, 7.573, 18.435], [1.205, 6.908, 18.463], [-4.15, 10.936, 18.451], [-1.83, 12.248, 18.465], [-1.104, 5.582, 18.459], [-0.03, 1.119, 19.778], [-0.804, 7.748, 19.794], [-1.384, 3.409, 19.772], [-2.114, 10.06, 19.777], [0.491, 5.494, 20.675], [-4.867, 9.481, 20.594], [2.706, 1.697, 20.605], [-2.704, 5.632, 20.643], [0.399, 2.953, 21.481], [-0.301, 9.556, 21.552], [2.728, 4.262, 21.502], [-2.612, 8.245, 21.466], [-0.248, 7.06, 22.616], [0.351, 0.394, 22.426], [-2.514, 10.787, 22.453], [-1.86, 4.078, 22.559]]}}, {"contact_face": "(100)", "contact_strains_percent": [5.9, 4.0], "area_angstrom2": 49.2, "formula": "C54Er3Si54Zn42", "electron_barrier_eV": 2.97, "hole_barrier_eV": 0.17, "interface_energy_J_per_m2": 1.89, "rough_electron_barrier_at_the_opposite_face_eV": 1.42, "k_mesh": [6, 4, 1], "largest_force_eV_per_angstrom": 0.078, "relaxation_settled": true, "thickest_mixed_layer_angstrom": 0.0, "contact_atoms": 45, "contact_atoms_over_3.6_angstrom_from_the_semiconductors": 32, "structure_from_the_learned_potential": {"lattice_angstrom": [[4.614, 2.664, 0.0], [-4.614, 7.991, 0.0], [2.963, -3.413, 37.974]], "species": ["Er", "Zn", "Zn", "Zn", "Zn", "Zn", "Zn", "Zn", "Zn", "Zn", "Zn", "Zn", "Si", "Si", "Si", "Si", "Si", "Si", "C", "C", "C", "C", "C", "C", "Si", "Si", "Si", "Si", "Si", "Si", "C", "C", "C", "C", "C", "C", "Si", "Si", "Si", "Si", "Si", "Si", "C", "C", "C", "C", "C", "C", "Si", "Si", "Si", "Si", "Si", "Si", "C", "C", "C", "C", "C", "C", "Si", "Si", "Si", "Si", "Si", "Si", "C", "C", "C", "C", "C", "C", "Si", "Si", "Si", "Si", "Si", "Si", "C", "C", "C", "C", "C", "C", "Si", "Si", "Si", "Si", "Si", "Si", "C", "C", "C", "C", "C", "C", "Si", "Si", "Si", "Si", "Si", "Si", "C", "C", "C", "C", "C", "C", "Si", "Si", "Si", "Si", "Si", "Si", "C", "C", "C", "C", "C", "C", "Zn", "Zn", "Zn", "Zn", "Zn", "Zn", "Zn", "Zn", "Zn", "Zn", "Zn", "Er", "Zn", "Zn", "Zn", "Zn", "Zn", "Zn", "Zn", "Zn", "Zn", "Zn", "Zn", "Zn", "Er", "Zn", "Zn", "Zn", "Zn", "Zn", "Zn", "Zn", "Zn"], "cartesian_positions_angstrom": [[-3.037, 8.908, -15.086], [-1.498, 6.031, -14.918], [-0.141, 3.689, -14.917], [0.161, 8.594, -14.887], [2.903, 3.838, -14.883], [-0.616, 10.3, -13.004], [-1.058, 7.633, -12.876], [1.463, 3.27, -12.866], [-0.237, 5.2, -12.856], [-1.221, 2.548, -12.837], [-3.025, 5.669, -12.836], [-3.151, 8.84, -12.22], [0.002, 5.331, -10.424], [-1.522, 2.678, -10.422], [-3.058, 5.338, -10.424], [1.524, 2.713, -10.379], [-1.504, 7.959, -10.381], [-0.046, 10.631, -10.378], [-3.078, 8.881, -9.787], [1.541, 6.22, -9.802], [3.072, 3.566, -9.753], [0.008, 8.873, -9.754], [-0.006, 3.567, -9.741], [-1.53, 6.206, -9.742], [1.538, 6.219, -7.895], [3.075, 3.558, -7.864], [0.002, 8.88, -7.865], [-3.077, 8.882, -7.875], [-0.003, 3.559, -7.865], [-1.535, 6.214, -7.866], [-1.54, 9.769, -7.257], [-3.075, 7.109, -7.254], [0.003, 1.779, -7.254], [0.004, 7.103, -7.255], [1.537, 4.448, -7.255], [-1.544, 4.439, -7.25], [-1.539, 9.768, -5.353], [0.001, 1.777, -5.352], [0.003, 7.103, -5.354], [-3.075, 7.107, -5.353], [1.538, 4.446, -5.354], [-1.54, 4.44, -5.353], [0.0, 8.88, -4.725], [1.538, 0.89, -4.721], [1.538, 6.218, -4.72], [-1.538, 6.217, -4.724], [3.075, 3.553, -4.725], [0.001, 3.553, -4.724], [0.0, 8.879, -2.832], [1.538, 0.888, -2.832], [1.538, 6.215, -2.832], [-1.538, 6.215, -2.832], [3.076, 3.552, -2.832], [0.0, 3.552, -2.832], [-3.076, 5.327, -2.209], [-1.538, 7.991, -2.209], [-1.538, 2.664, -2.209], [0.0, 5.327, -2.209], [0.0, 0.0, -2.209], [1.538, 2.664, -2.209], [-3.076, 5.327, -0.315], [-1.538, 7.991, -0.315], [-1.538, 2.664, -0.315], [0.0, 5.327, -0.315], [0.0, 0.0, -0.315], [1.538, 2.664, -0.315], [0.0, 8.879, 0.315], [1.538, 0.888, 0.315], [1.538, 6.215, 0.315], [-1.538, 6.215, 0.315], [3.076, 3.552, 0.315], [0.0, 3.552, 0.315], [0.0, 8.879, 2.203], [1.538, 0.888, 2.203], [1.538, 6.215, 2.203], [-1.538, 6.215, 2.203], [3.076, 3.552, 2.203], [0.0, 3.552, 2.203], [-1.538, 9.767, 2.826], [0.0, 1.776, 2.826], [0.0, 7.103, 2.826], [-3.076, 7.103, 2.826], [1.538, 4.44, 2.826], [-1.538, 4.44, 2.826], [-1.54, 9.765, 4.732], [-0.002, 1.775, 4.73], [0.0, 7.104, 4.73], [-3.077, 7.104, 4.73], [1.539, 4.438, 4.73], [-1.537, 4.439, 4.728], [-0.001, 8.88, 5.356], [1.534, 0.887, 5.358], [1.539, 6.214, 5.349], [-1.539, 6.216, 5.348], [3.076, 3.548, 5.356], [0.0, 3.549, 5.352], [-1.539, 6.214, 7.25], [-0.002, 3.547, 7.257], [1.539, 6.209, 7.253], [1.534, 0.887, 7.266], [3.077, 3.548, 7.263], [-0.002, 8.881, 7.262], [-0.002, 5.324, 7.85], [-3.077, 5.322, 7.85], [-1.54, 7.989, 7.864], [-1.537, 2.656, 7.866], [1.538, 2.664, 7.87], [-0.002, -0.0, 7.89], [-0.004, 5.321, 9.765], [-3.069, 5.315, 9.766], [-1.539, 7.986, 9.784], [-1.536, 2.656, 9.797], [1.534, 2.668, 9.793], [-0.001, 0.0, 9.83], [1.539, 6.207, 10.34], [0.008, 8.865, 10.352], [-1.543, 6.214, 10.334], [-0.004, 3.549, 10.359], [1.544, 0.893, 10.372], [3.071, 3.545, 10.408], [0.182, 8.757, 12.307], [1.328, 6.066, 12.315], [-1.495, 6.105, 12.318], [1.751, 1.091, 12.325], [-0.105, 3.649, 12.361], [2.876, 3.665, 12.418], [1.546, 7.721, 14.237], [-3.002, 7.5, 14.204], [-1.561, 2.66, 14.33], [-1.03, 9.054, 14.403], [1.306, 2.65, 14.346], [-0.141, 5.434, 14.789], [4.426, 3.01, 15.762], [-2.427, 4.054, 16.526], [2.172, 4.094, 16.565], [-0.077, 8.035, 16.625], [-0.116, 2.775, 16.618], [-2.424, 6.734, 16.62], [2.22, 1.418, 16.783], [-0.244, 5.339, 17.64], [-3.114, 5.314, 18.794], [-1.745, 2.941, 18.802], [-1.487, 7.846, 18.78], [1.27, 3.113, 18.777], [-0.103, 0.135, 18.786], [-0.054, 5.529, 20.023], [2.208, 1.484, 20.699], [-2.421, 6.8, 20.933], [-0.11, 2.813, 20.929], [-0.12, 8.156, 20.94], [2.217, 4.122, 20.94], [-2.414, 4.145, 21.135], [4.558, 2.837, 21.914]]}, "structure_relaxed_in_r2scan": {"lattice_angstrom": [[4.614, 2.664, 0.0], [-4.614, 7.991, 0.0], [2.951, -3.412, 37.994]], "species": ["Er", "Zn", "Zn", "Zn", "Zn", "Zn", "Zn", "Zn", "Zn", "Zn", "Zn", "Zn", "Si", "Si", "Si", "Si", "Si", "Si", "C", "C", "C", "C", "C", "C", "Si", "Si", "Si", "Si", "Si", "Si", "C", "C", "C", "C", "C", "C", "Si", "Si", "Si", "Si", "Si", "Si", "C", "C", "C", "C", "C", "C", "Si", "Si", "Si", "Si", "Si", "Si", "C", "C", "C", "C", "C", "C", "Si", "Si", "Si", "Si", "Si", "Si", "C", "C", "C", "C", "C", "C", "Si", "Si", "Si", "Si", "Si", "Si", "C", "C", "C", "C", "C", "C", "Si", "Si", "Si", "Si", "Si", "Si", "C", "C", "C", "C", "C", "C", "Si", "Si", "Si", "Si", "Si", "Si", "C", "C", "C", "C", "C", "C", "Si", "Si", "Si", "Si", "Si", "Si", "C", "C", "C", "C", "C", "C", "Zn", "Zn", "Zn", "Zn", "Zn", "Zn", "Zn", "Zn", "Zn", "Zn", "Zn", "Er", "Zn", "Zn", "Zn", "Zn", "Zn", "Zn", "Zn", "Zn", "Zn", "Zn", "Zn", "Zn", "Er", "Zn", "Zn", "Zn", "Zn", "Zn", "Zn", "Zn", "Zn"], "cartesian_positions_angstrom": [[-3.036, 8.892, -15.108], [-1.493, 6.053, -14.9], [-0.125, 3.669, -14.904], [0.169, 8.602, -14.881], [2.913, 3.841, -14.886], [-0.624, 10.3, -13.021], [-1.039, 7.649, -12.857], [1.486, 3.263, -12.862], [-0.307, 5.15, -12.823], [-1.178, 2.497, -12.822], [-3.039, 5.736, -12.819], [-3.152, 8.836, -12.235], [-0.006, 5.327, -10.416], [-1.52, 2.675, -10.432], [-3.058, 5.339, -10.432], [1.524, 2.729, -10.382], [-1.49, 7.947, -10.381], [-0.06, 10.621, -10.394], [-3.078, 8.878, -9.824], [1.541, 6.218, -9.816], [3.073, 3.567, -9.754], [0.01, 8.871, -9.754], [-0.01, 3.562, -9.738], [-1.536, 6.202, -9.736], [1.538, 6.216, -7.895], [3.074, 3.558, -7.864], [0.003, 8.875, -7.864], [-3.078, 8.878, -7.876], [-0.005, 3.556, -7.86], [-1.537, 6.209, -7.859], [-1.542, 9.766, -7.263], [-3.076, 7.108, -7.257], [0.004, 1.775, -7.256], [0.004, 7.1, -7.255], [1.537, 4.445, -7.255], [-1.545, 4.436, -7.249], [-1.54, 9.766, -5.354], [0.002, 1.776, -5.35], [0.002, 7.101, -5.353], [-3.075, 7.105, -5.351], [1.537, 4.443, -5.353], [-1.542, 4.438, -5.351], [-0.0, 8.879, -4.732], [1.539, 0.888, -4.728], [1.536, 6.214, -4.725], [-1.538, 6.215, -4.73], [3.076, 3.552, -4.732], [-0.001, 3.552, -4.73], [0.0, 8.879, -2.832], [1.538, 0.888, -2.832], [1.538, 6.215, -2.832], [-1.538, 6.215, -2.832], [3.076, 3.552, -2.832], [0.0, 3.552, -2.832], [-3.076, 5.327, -2.209], [-1.538, 7.991, -2.209], [-1.538, 2.664, -2.209], [0.0, 5.327, -2.209], [0.0, 0.0, -2.209], [1.538, 2.664, -2.209], [-3.076, 5.327, -0.315], [-1.538, 7.991, -0.315], [-1.538, 2.664, -0.315], [0.0, 5.327, -0.315], [0.0, 0.0, -0.315], [1.538, 2.664, -0.315], [0.0, 8.879, 0.315], [1.538, 0.888, 0.315], [1.538, 6.215, 0.315], [-1.538, 6.215, 0.315], [3.076, 3.552, 0.315], [0.0, 3.552, 0.315], [0.0, 8.879, 2.203], [1.538, 0.888, 2.203], [1.538, 6.215, 2.203], [-1.538, 6.215, 2.203], [3.076, 3.552, 2.203], [0.0, 3.552, 2.203], [-1.538, 9.767, 2.826], [0.0, 1.776, 2.826], [0.0, 7.103, 2.826], [-3.076, 7.103, 2.826], [1.538, 4.44, 2.826], [-1.538, 4.44, 2.826], [-1.54, 9.767, 4.729], [-0.002, 1.775, 4.727], [-0.001, 7.105, 4.727], [-3.077, 7.105, 4.727], [1.538, 4.439, 4.727], [-1.539, 4.44, 4.725], [-0.001, 8.882, 5.353], [1.535, 0.888, 5.355], [1.537, 6.215, 5.349], [-1.539, 6.216, 5.348], [3.076, 3.55, 5.354], [-0.001, 3.552, 5.349], [-1.542, 6.218, 7.242], [-0.001, 3.55, 7.245], [1.537, 6.213, 7.243], [1.534, 0.89, 7.255], [3.076, 3.553, 7.252], [-0.003, 8.884, 7.252], [-0.004, 5.328, 7.849], [-3.078, 5.326, 7.85], [-1.541, 7.993, 7.862], [-1.538, 2.663, 7.862], [1.538, 2.668, 7.863], [-0.003, 0.004, 7.886], [-0.006, 5.326, 9.757], [-3.072, 5.32, 9.752], [-1.542, 7.988, 9.771], [-1.54, 2.666, 9.774], [1.529, 2.67, 9.769], [-0.002, 0.006, 9.817], [1.534, 6.212, 10.341], [0.001, 8.873, 10.342], [-1.546, 6.216, 10.336], [-0.006, 3.553, 10.353], [1.542, 0.897, 10.362], [3.066, 3.553, 10.38], [0.235, 8.719, 12.274], [1.345, 6.086, 12.31], [-1.493, 6.08, 12.315], [1.836, 1.16, 12.289], [-0.132, 3.6, 12.342], [2.785, 3.724, 12.354], [1.527, 7.723, 14.262], [-3.034, 7.505, 14.15], [-1.57, 2.676, 14.313], [-1.04, 9.003, 14.385], [1.369, 2.694, 14.345], [-0.112, 5.398, 14.793], [4.438, 2.969, 15.765], [-2.417, 4.053, 16.539], [2.192, 4.076, 16.566], [-0.075, 8.027, 16.605], [-0.114, 2.752, 16.606], [-2.422, 6.739, 16.605], [2.218, 1.411, 16.818], [-0.232, 5.342, 17.64], [-3.132, 5.317, 18.8], [-1.761, 2.907, 18.802], [-1.453, 7.792, 18.784], [1.229, 3.167, 18.788], [-0.11, 0.13, 18.793], [-0.026, 5.535, 20.036], [2.213, 1.484, 20.683], [-2.42, 6.792, 20.949], [-0.111, 2.794, 20.952], [-0.131, 8.15, 20.976], [2.214, 4.104, 20.982], [-2.411, 4.139, 21.139], [4.605, 2.849, 21.915]]}}], "notes_on_the_results": {"notes": ["at hole barriers under 0.48 eV the Fermi level is inside r²SCAN's own valence band, whose holes may hold the barrier up", "the search could add or remove atoms at the chemical potentials given, as if from a reservoir, and the interface energy includes what that gained; had the two crystals been their only source, with pure elements left over, the same cells would give 2.06 J/m², or less if those elements reacted in turn"]}, "run_times": ["structure search with the learned potential PET-MAD, 2 runs (153 to 205 atoms): 655 to 1,192 s each on 16 vCPUs (AMD EPYC).", "r²SCAN relaxation in our DFT code, 2 runs (153 to 205 atoms): 174 to 563 s each on 16 vCPUs (Intel Xeon).", "r²SCAN single point in our DFT code (205 atoms): 1,103 s on 16 vCPUs (AMD EPYC).", "r²SCAN single point in our DFT code (153 atoms): 205 s on 16 vCPUs (AMD EPYC)."]}